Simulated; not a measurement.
{"formula": "ZrNbO4F", "space_group": "P222_1", "property": "large polarons", "method": {"name": "r²SCAN, by Fröhlich's model and Feynman's solution of it, from the band masses, the Born charges and the vibrations at Γ", "program": "dft", "known_error": "In our tests on six simple semiconductors and halides, the electrons' coupling lay within 20% of the value that follows from measurements in five (listed by Devreese, arXiv:cond-mat/0004497) and was half of it in CuCl (whose measured phonon we took from memory), and holes, edges of d or f bands and compounds of Pb, Bi or Po weren't tested."}, "notes": ["Masses are in electron masses, at the polar phonons' energy from each band edge, and α is the Fröhlich coupling. The model leaves out short-range forces, which can trap a carrier whatever its α.", "Here k is in the reciprocal vectors of the cell that is given.", "The remaining notes are on the crystal's structure and ground state.", "In a wide-gap oxide of Ti, V, Nb, Ta, Mo or W, the gap in r²SCAN is typically 0 to 15% below the measured edge of absorption, by our tests."], "values": {"electron_frohlich_coupling": 4.24, "electron_polaron_binding_meV": 335, "electron_polaron_mass_m_e": null, "hole_frohlich_coupling": 4.07, "hole_polaron_binding_meV": 318, "hole_polaron_mass_m_e": 6.6, "mean_longitudinal_polar_phonon_meV": 74}, "structure": {"cell": {"a": 4.147, "b": 6.215, "c": 7.241}, "sites": [["Zr", "2c", 0, 0.4548, 0.25], ["Nb", "2a", 0.9051, 0, 0], ["O", "2a", 0.4809, 0, 0], ["O", "2c", 0, 0.1103, 0.25], ["O", "4e", 0.0151, 0.3097, 0.5554], ["F", "2d", 0.5, 0.4361, 0.25]], "relaxed_in": "r²SCAN", "starting_structure": "a calculated one, made by putting other elements into a structure from the Materials Project or the Crystallography Open Database and relaxing it with the learned potential PET-OMat"}, "ground_state": {"method": "r²SCAN", "program": "dft", "energy_above_hull_meV_per_atom": 37, "magnetic_order": "none"}, "notes_on_the_results": {"notes": ["ε∞ is 4.27 and ε₀ is 26.1, and 1/ε∞ − 1/ε₀, as a mean over directions, is 0.192. The longitudinal polar modes that screen most lie between 36 and 112 meV. One mean stands for them only roughly.", "Electrons, at Γ: the conductivity mass is 2.0, and α uses ⟨√m⟩² = 2.6. Summed over the polar modes, α is 4.24, and with a mean phonon of 74 meV the length √(ħ/2mω) is 4.5 Å. The polaron is bound by 335 meV, and its mass is 8.9. With the band's anisotropy, the coupling adds to the polaron's mass, to first order, as α = 5.90 would in a round band. By direction and band, the masses run from about 0.88 to 34 or more, so one mass stands for them only roughly. The polaron's mass counts as no value, since at so strong a coupling it rises steeply with any error in α, and the carrier may trap itself. Many carriers would lie further from the edge than the band was followed, so the conductivity mass and the polaron's mass are rough. At the zone-boundary point k = (0.5, 0, 0) the conduction bands are within 0.03 eV of this edge, which a parabola with that conductivity mass wouldn't be, so the electrons' values are rough.", "Holes, at the zone-boundary point k = (0.5, 0, 0): the conductivity mass is 2.2, and α uses ⟨√m⟩² = 2.3. Summed over the polar modes, α is 4.07, and with a mean phonon of 74 meV the length √(ħ/2mω) is 4.8 Å. The polaron is bound by 318 meV, and its mass is 6.6. With the band's anisotropy, the coupling adds to the polaron's mass, to first order, as α = 4.67 would in a round band. By direction and band, the masses run from about 1.3 to 8.5 or more, so one mass stands for them only roughly. So heavy a carrier, with so short a length, may really be a small polaron, which this model doesn't describe.", "Each band within 0.12 eV of an edge is calculated out to 0.4 Å⁻¹ from it, and interpolated smoothly between the calculated directions. The conductivity mass is from the carriers' mean squared speed in those bands, by Boltzmann's weights. Their kT is set to two fifths of the phonons' energy, so that a parabolic band's current would be carried at that energy.", "For the coupling and the range of masses, a band is taken as a parabola in each direction, which understates α and the polaron's mass where it flattens further out. Where it doesn't reach the phonons' energy, the parabola is fitted where it comes nearest to that, and is rough. In the coupling, a split-off band counts by its Boltzmann factor at 300 K, or is left out if it's over 0.04 eV away and flat in some direction. A polaron's mass is the conductivity mass times the factor that Feynman's whole solution gives for the ellipsoid that best fits its band."]}, "run_times": {"this_property": ["r²SCAN DFPT Γ-point phonons, permittivity and Born charges with their ground state (14 atoms, 48 k-points, further k-points of its own for the field's response): 77 s on 4 vCPUs (Intel Xeon 6975P-C).", "r²SCAN single point with band energies, 2 runs (14 atoms, 48 k-points, bands at 56 k-points): 33 to 37 s each on 4 vCPUs (Intel Xeon).", "r²SCAN single point with band energies (14 atoms, 48 k-points, bands at 338 k-points): 70 s on 4 vCPUs (Intel Xeon).", "Together these used 14 vCPU-minutes."]}}